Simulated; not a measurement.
{"formula": "LaNiB3O7", "space_group": "Cmme", "property": "band gap", "method": {"name": "HSE06, without phonons or spin–orbit coupling", "program": "dft", "known_error": "In our tests on 44 magnetic insulators of 3d metals, HSE06 missed the measured gap, mostly an edge of absorption, by 0.7 eV on average, and was usually too wide."}, "notes": ["HSE06's band edges were sought on its k-mesh, at points where the ground state's bands lie at or near their edges, and where its own levels pointed to a narrower gap. So a place that symmetry doesn't fix is usually taken from those bands, and is only rough.", "Excitations within a partly filled d shell can absorb light far below this gap.", "Coordinates of k are in the reciprocal axes of the conventional cell.", "The remaining notes are on the crystal's structure and ground state.", "r²SCAN+U can choose the wrong magnetic order, or give one to a crystal that really has none."], "values": {"band_gap_eV": 5.12, "gap_type": "indirect", "valence_top_at": "zone-boundary point k = (0.5, 0.5, 0)", "conduction_bottom_at": "Γ", "least_direct_gap_eV": 5.17, "least_direct_gap_at": "near k = (0.5, 0, 0)", "sizes_of_the_largest_moments_within_atomic_spheres_μB": {"Ni": 1.69}}, "structure": {"cell": {"a": 8.032, "b": 11.842, "c": 4.605}, "sites": [["La", "4e", 0.25, 0.25, 0], ["Ni", "4c", 0, 0, 0], ["B", "4b", 0.25, 0, 0.5], ["B", "8m", 0, 0.135, 0.4598], ["O", "4g", 0, 0.25, 0.3258], ["O", "8m", 0, 0.1398, 0.7636], ["O", "16o", 0.1475, 0.0758, 0.3177]], "relaxed_in": "r²SCAN+U (U = 2.4 eV on Ni)", "starting_structure": "a calculated one from the Open Quantum Materials Database"}, "ground_state": {"method": "r²SCAN+U", "program": "dft", "energy_above_hull_meV_per_atom": 0, "band_gap_eV": 3.93, "magnetic_order": "antiferromagnetic"}, "run_times": {"this_property": ["HSE06 single point with band energies (24 atoms, 36 k-points, bands at 7 k-points, spin-polarised): 54 s on 16 vCPUs (AMD EPYC)."]}}